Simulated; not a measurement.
{"formula": "Ta2FeB2", "space_group": "Immm", "property": "magnetic ground state among collinear orders", "method": {"name": "r²SCAN", "program": "dft", "known_error": "On metals of V to Ni other than oxides and halides in our tests, it told rightly whether a magnet has a net moment or is an antiferromagnet in 82 of 96, made strong magnets' net moments 14% too large on average, and gave moments to 13 of 22 that have no magnetic order. Its competing phases and elements may have used any of our builds. Put on one zero, their energies agreed within 0.13 meV per atom in nine of ten, but about one magnetic run in fifty ended in another state."}, "notes": ["The moments are spins alone, and a site's is that within a sphere whose radius is about 0.4 of its atom's shortest bond.", "The values with spin–orbit coupling rest on a further run, with no atom moved and the spins started along c. All the others leave it out.", "The polarisation is averaged over about 0.1 eV.", "Moments that are too large can reverse the polarisation's sign, as they do in iron.", "r²SCAN puts the magnetic metals Cr, Fe and Co too low in energy beside many of their compounds, so one that has been made can seem unstable, most of all where that element is among its competing phases.", "In our tests r²SCAN made most magnetic metals' net moments too large, a few by over half. A weak moment can be several times too large, and even a large one may not be real."], "caution": "Some of these results are doubtful; see the notes after them.", "structure": {"cell": {"a": 3.243, "b": 4.761, "c": 7.241}, "sites": [["Ta", "4i", 0, 0, 0.29], ["Fe", "2b", 0, 0.5, 0.5], ["B", "4g", 0, 0.3081, 0]], "relaxed_in": "r²SCAN", "starting_structure": "a calculated one from the Alexandria database"}, "values": {"magnetic_order": "ferromagnetic", "kind_of_order_is_decided_in_this_method": true, "net_moment_μB_per_formula_unit": 2.03, "magnetisation_T": 0.42, "site_moments_μB": {"Fe": 1.99}, "spin_polarisation_at_fermi_level_percent": 26, "with_spin_orbit": {"sizes_of_spin_moments_μB": {"Fe": 1.98}, "net_spin_moment_μB_per_formula_unit": 2.03}, "without_it_on_the_same_k_points": {"sizes_of_spin_moments_μB": {"Fe": 1.98}, "net_spin_moment_μB_per_formula_unit": 2.03}, "list_of_orders": [{"order": "parallel spins", "energy_meV_per_magnetic_atom": 0}, {"order": "spins opposed in half of the Fe–Fe pairs at 3.24 Å, 1/4 at 4.63 Å and none at 4.76 Å", "energy_meV_per_magnetic_atom": 31}, {"order": "spins opposed in none of the Fe–Fe pairs at 3.24 Å, half at 4.63 Å and none at 4.76 Å", "energy_meV_per_magnetic_atom": 46}, {"order": "spins opposed in none of the Fe–Fe pairs at 3.24 Å, all at 4.63 Å and none at 4.76 Å", "energy_meV_per_magnetic_atom": 55}, {"order": "spins opposed in all of the Fe–Fe pairs at 3.24 Å, half at 4.63 Å and all at 4.76 Å", "energy_meV_per_magnetic_atom": 113}]}, "ground_state": {"method": "r²SCAN", "program": "dft", "energy_above_hull_meV_per_atom": 60}, "notes_on_the_results": {"notes": ["By their coarse meshes of k-points, the list's energies can be several meV off.", "The crystal lies 60 meV per atom above another structure of this formula, in space group P4/mbm.", "This is the lowest state found from 13 collinear starts. The list's distances and energies, per Fe, are from rougher runs with fewer k-points, on the structure relaxed from parallel spins. With the two compared states relaxed and with the full k-points, the best other state of short period (spins opposed in none of the pairs at 3.24 Å, all at 4.63 Å and none at 4.76 Å) lies 56 meV per Fe higher. An order that turns over less often, as with two layers up and two down, or unevenly, as with one spin in four, lies closer to parallel spins, at +31 meV per Fe with the full k-points, but isn't counted as the best other state. At least one more order whose period is longer than the shortest in its direction lies closer too, and isn't counted either. The list leaves out further states, from +92 up."]}}